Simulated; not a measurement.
{"material": "amorphous SiO₂/largely crystalline HfO₂ with an oxide layer of 50% Lu and 50% Pa", "family": "dipole layers between amorphous silica and largely crystalline hafnia", "design": {"dopant": "Lu", "codopant": "Pa", "share": 50}, "added_cations_1e14_per_cm2": {"Lu": 3.63, "Pa": 3.63}, "method": "Learned potentials made this structure. NEP89 quenched the two films, and PET-MAD relaxed them, and then, with every mass set to 25 u, melted the middle of the stack at 5000 K, held it at 3200 K for 4.5 ps, cooled it to 1400 K in 9 ps and then to 100 K, and relaxed it. r²SCAN at 500 eV (PAW, Γ point, dipole correction) then relaxed it for up to 12 steps, towards 0.12 eV/Å. Atoms tagged 0 stayed where the potentials put them, and those tagged 2 moved as one body. The undoped stacks' and crystalline oxides' values were calculated beforehand in the DFT code, with the same PAW files. A threshold shift is the vacuum step of a blank, which is the same stack with a layer of HfO₂, less this stack's.", "check_against_measurements": "This method missed its check: for six elements, differences between mean shifts were 0.32 V off, where 0.25 was allowed and predicting no change gives 0.44. That supports a large change's direction, and not its size. The other quantities are unchecked. No measured shift was compared for Lu. No measured shift was compared for Pa.", "limits": "There is no silicon channel, gate metal or fixed charge, and the layer was put at the interface by hand. The potentials have no explicit long-range electrostatics. PET-MAD's energies favour large dipoles more than r²SCAN's do, so it probably exaggerates differences between layers. The slab's free faces can set its gap. The melt's height is fixed by an assumed volume for each oxide, which the added thickness mostly repeats.", "note": "This is one small glass. Its step scatters from glass to glass by 0.6 to 1.2 V, depending on the layer, so only the mean of many is a prediction. A state's shares are as the DFT code divides it among the atoms, and another division would give other shares.", "zero_of_the_shifts": "The blank only adds HfO₂ to HfO₂, which should shift nothing, yet its vacuum step lies 0.26 ± 0.05 V from that of the stack with no layer, for an unknown cause. So the zero of these shifts is unsure by about that much, and those from the blank were mostly more negative than the measured ones.", "threshold_shift_of_all_cells_V": {"mean": 0.011, "standard_error": 0.061, "cells": 128, "mean_from_the_stack_with_no_layer": 0.276}, "r2SCAN": {"vacuum_step_hafnia_less_silica_eV": -1.853, "slab_gap_eV": 2.899, "highest_filled_state_shares": {"Si": 0.03, "O": 0.92, "Hf": 0.0, "Pa": 0.0, "Lu": 0.04}, "lowest_empty_state_shares": {"Si": 0.0, "O": 0.09, "Hf": 0.0, "Pa": 0.9, "Lu": 0.0}, "threshold_shift_V": 1.232, "largest_force_left_eV_per_angstrom": 0.12, "dopants": {"Lu": {"effective_coordination_number": 5.77, "oxygen_bond_angstrom": 2.205, "share_of_its_oxygens_on_Si": 0.57, "share_of_its_oxygens_on_Hf": 0.48}, "Pa": {"effective_coordination_number": 3.94, "oxygen_bond_angstrom": 2.092, "share_of_its_oxygens_on_Si": 0.28, "share_of_its_oxygens_on_Hf": 0.61}}, "Si_O_Si_bridges": 40, "oxygens_on_one_Si": 16, "O_O_bonds": 0}, "structure_from_the_learned_potentials": {"cell_angstrom": [10.5, 10.5, 30.0], "elements": "Si O O Si Si O O O O Si O O O Si O Si O Si O O O O Si O Si Si Si Si O O Si O O O Si Si Si Si O O O O Si O O O Si O O O O O O O O Si O O O O O O O O O Si O Si O Si O Si O O O Hf O O Hf O Hf Hf Hf O O Hf Hf O Hf O O O Hf O Hf O O O O O Hf Hf O O Hf O Hf O O O O O O Hf Hf O O Hf O O O O O Hf O Hf O O O Hf O Hf O O O Hf Hf O O Hf O O O O O O Pa O O Lu O O Lu O Pa O O O Lu O Pa Lu O O O Pa O O", "tags": "011110101110101011011100011100110011010010000101001111111101111000100001212211212121211222211211112122212211112111122122121122222212211212112121111111111111111111111111", "positions_angstrom": [[6.169, 8.598, 8.71], [2.235, 8.865, 17.116], [9.819, 3.154, 9.938], [9.134, 0.361, 11.795], [8.807, 3.066, 13.424], [3.147, 6.063, 6.951], [5.577, 6.248, 11.957], [7.966, 6.501, 6.208], [5.426, 8.143, 10.042], [7.152, 9.287, 13.174], [8.874, 4.229, 12.179], [3.481, 0.656, 8.371], [5.287, 4.854, 17.117], [1.668, 5.991, 7.641], [6.961, 10.177, 14.506], [1.436, 3.488, 6.342], [1.177, 7.212, 11.95], [9.333, 5.169, 15.286], [7.749, 8.847, 8.902], [2.166, 4.028, 17.22], [4.94, 1.421, 10.382], [2.732, 3.391, 13.984], [9.06, 3.06, 6.688], [9.16, 4.525, 7.332], [2.323, 1.757, 8.558], [10.259, 3.996, 11.224], [7.347, 7.51, 17.724], [0.801, 6.893, 10.364], [2.502, 4.258, 5.329], [5.231, 5.897, 5.551], [8.786, 7.82, 9.644], [8.888, 4.751, 16.79], [0.892, 1.212, 9.08], [1.892, 6.64, 9.121], [5.118, 7.725, 11.56], [1.839, 2.279, 13.125], [6.396, 6.218, 6.695], [2.554, 7.367, 12.824], [6.425, 4.864, 7.632], [9.197, 1.808, 7.721], [5.731, 8.734, 12.676], [5.918, 7.503, 7.551], [6.14, 3.351, 7.055], [2.119, 2.193, 7.006], [5.834, 2.175, 8.125], [2.891, 2.84, 9.656], [3.899, 4.96, 5.978], [3.535, 7.98, 11.726], [10.445, 3.09, 5.747], [4.702, 3.563, 6.306], [10.274, 6.448, 15.071], [9.785, 3.762, 14.532], [0.15, 5.428, 10.635], [0.851, 3.26, 12.18], [5.05, 4.514, 14.344], [3.768, 2.411, 10.983], [4.189, 3.756, 11.838], [9.141, 0.687, 10.198], [7.493, 2.953, 6.173], [6.125, 7.481, 16.699], [8.111, 7.114, 10.884], [10.346, 8.18, 10.059], [10.233, 9.876, 12.352], [9.209, 6.753, 8.539], [0.376, 6.528, 6.721], [5.028, 0.92, 8.789], [7.653, 10.247, 11.984], [9.854, 1.72, 9.204], [5.696, 10.062, 8.289], [9.309, 6.097, 7.091], [1.32, 4.409, 7.702], [3.818, 4.444, 13.3], [7.32, 10.142, 22.853], [8.755, 8.002, 17.156], [2.066, 2.407, 24.619], [5.57, 3.778, 23.144], [9.067, 8.673, 21.047], [2.073, 1.005, 20.424], [3.822, 6.362, 24.246], [2.121, 8.818, 20.857], [2.07, 3.777, 23.146], [2.075, 10.102, 15.38], [9.069, 9.028, 23.146], [7.145, 3.549, 18.949], [5.572, 5.216, 24.67], [5.652, 10.12, 19.392], [0.297, 7.517, 20.445], [7.318, 7.616, 22.662], [0.322, 6.363, 24.246], [0.317, 7.615, 22.662], [9.07, 7.658, 24.619], [7.127, 8.542, 19.01], [2.186, 9.996, 18.923], [5.571, 10.466, 24.669], [2.028, 4.844, 19.243], [3.783, 6.133, 18.838], [5.479, 1.058, 20.842], [9.118, 6.18, 20.562], [2.067, 7.656, 24.621], [9.029, 3.189, 20.937], [2.069, 9.027, 23.148], [7.321, 6.363, 24.246], [3.814, 7.615, 22.663], [5.616, 6.276, 20.654], [0.32, 1.114, 24.244], [0.32, 10.141, 22.856], [0.403, 2.232, 20.52], [5.532, 3.586, 20.983], [0.378, 8.855, 18.864], [0.425, 3.574, 19.087], [0.316, 2.365, 22.66], [2.343, 6.446, 16.33], [0.478, 6.182, 18.706], [7.18, 2.305, 20.554], [7.474, 7.347, 20.648], [9.07, 10.466, 24.67], [3.813, 2.365, 22.66], [5.535, 4.826, 19.222], [0.321, 4.892, 22.857], [2.07, 10.465, 24.67], [10.2, 0.872, 19.265], [5.567, 2.408, 24.615], [2.122, 3.54, 20.986], [3.819, 7.434, 20.548], [2.072, 5.215, 24.671], [3.82, 1.114, 24.244], [9.067, 2.408, 24.615], [3.82, 4.891, 22.856], [5.567, 7.658, 24.618], [9.07, 3.779, 23.144], [3.986, 8.764, 18.96], [7.32, 1.114, 24.242], [3.819, 10.141, 22.856], [7.545, 0.624, 19.548], [3.996, 0.839, 18.763], [5.569, 9.029, 23.145], [3.783, 2.121, 20.525], [7.315, 2.367, 22.659], [5.553, 8.811, 21.04], [5.535, 0.138, 15.724], [9.071, 5.216, 24.67], [8.151, 8.033, 13.474], [7.321, 4.894, 22.854], [3.855, 3.509, 19.031], [8.571, 1.352, 16.76], [5.559, 2.175, 16.402], [3.975, 7.316, 16.771], [3.082, 5.91, 13.3], [3.666, 1.022, 15.351], [10.293, 8.361, 13.729], [9.243, 1.736, 12.674], [4.194, 9.119, 15.534], [0.457, 7.554, 16.93], [7.829, 5.481, 14.634], [6.584, 3.934, 15.773], [2.076, 8.385, 13.998], [2.06, 6.283, 20.721], [1.344, 1.158, 14.158], [9.116, 4.713, 18.936], [6.297, 10.212, 17.434], [8.912, 10.425, 17.89], [7.525, 6.106, 12.539], [0.153, 9.374, 15.597], [7.345, 2.872, 14.068], [7.294, 6.146, 18.651], [3.252, 2.483, 16.827], [1.821, 0.847, 17.211], [2.826, 1.58, 12.016]]}, "structure_after_r2SCAN": {"cell_angstrom": [10.5, 10.5, 30.0], "elements": "Si O O Si Si O O O O Si O O O Si O Si O Si O O O O Si O Si Si Si Si O O Si O O O Si Si Si Si O O O O Si O O O Si O O O O O O O O Si O O O O O O O O O Si O Si O Si O Si O O O Hf O O Hf O Hf Hf Hf O O Hf Hf O Hf O O O Hf O Hf O O O O O Hf Hf O O Hf O Hf O O O O O O Hf Hf O O Hf O O O O O Hf O Hf O O O Hf O Hf O O O Hf Hf O O Hf O O O O O O Pa O O Lu O O Lu O Pa O O O Lu O Pa Lu O O O Pa O O", "tags": "011110101110101011011100011100110011010010000101001111111101111000100001212211212121211222211211112122212211112111122122121122222212211212112121111111111111111111111111", "positions_angstrom": [[6.169, 8.598, 8.71], [2.194, 8.855, 16.962], [9.792, 3.152, 9.921], [9.116, 0.324, 11.742], [8.788, 3.018, 13.379], [3.147, 6.063, 6.951], [5.515, 6.24, 11.9], [7.966, 6.501, 6.208], [5.395, 8.146, 10.02], [7.102, 9.269, 13.108], [8.851, 4.2, 12.15], [3.481, 0.656, 8.371], [5.25, 4.9, 16.951], [1.668, 5.991, 7.641], [6.921, 10.215, 14.395], [1.436, 3.488, 6.342], [1.131, 7.157, 11.938], [9.33, 5.112, 15.195], [7.749, 8.847, 8.902], [2.017, 4.028, 17.048], [4.943, 1.417, 10.382], [2.74, 3.397, 13.958], [9.06, 3.06, 6.688], [9.16, 4.525, 7.332], [2.323, 1.757, 8.558], [10.232, 4.009, 11.191], [7.289, 7.529, 17.548], [0.778, 6.888, 10.333], [2.502, 4.258, 5.329], [5.231, 5.897, 5.551], [8.792, 7.829, 9.635], [8.856, 4.718, 16.69], [0.892, 1.212, 9.08], [1.892, 6.64, 9.121], [5.058, 7.721, 11.52], [1.821, 2.312, 13.071], [6.396, 6.218, 6.695], [2.517, 7.335, 12.784], [6.425, 4.864, 7.632], [9.197, 1.808, 7.721], [5.665, 8.731, 12.636], [5.918, 7.503, 7.551], [6.14, 3.351, 7.055], [2.119, 2.193, 7.006], [5.834, 2.175, 8.125], [2.9, 2.849, 9.638], [3.899, 4.96, 5.978], [3.472, 7.966, 11.675], [10.445, 3.09, 5.747], [4.702, 3.563, 6.306], [10.26, 6.391, 14.96], [9.798, 3.702, 14.469], [0.109, 5.43, 10.581], [0.85, 3.296, 12.136], [5.104, 4.484, 14.261], [3.771, 2.41, 10.958], [4.192, 3.755, 11.801], [9.131, 0.665, 10.159], [7.493, 2.953, 6.173], [6.068, 7.494, 16.524], [8.136, 7.123, 10.89], [10.352, 8.196, 10.037], [10.229, 9.854, 12.299], [9.209, 6.753, 8.539], [0.376, 6.528, 6.721], [5.028, 0.92, 8.789], [7.645, 10.175, 11.897], [9.854, 1.72, 9.204], [5.696, 10.062, 8.289], [9.309, 6.097, 7.091], [1.32, 4.409, 7.702], [3.842, 4.444, 13.258], [7.234, 10.178, 22.658], [8.713, 7.975, 16.996], [1.98, 2.442, 24.424], [5.484, 3.814, 22.949], [8.982, 8.734, 20.85], [1.982, 1.054, 20.204], [3.736, 6.397, 24.052], [2.046, 8.864, 20.658], [1.984, 3.812, 22.951], [1.992, 10.11, 15.233], [8.983, 9.064, 22.951], [7.044, 3.576, 18.746], [5.487, 5.252, 24.475], [5.58, 10.163, 19.196], [0.203, 7.573, 20.26], [7.232, 7.652, 22.467], [0.236, 6.399, 24.052], [0.231, 7.651, 22.467], [8.984, 7.694, 24.424], [7.079, 8.594, 18.811], [2.119, 10.026, 18.736], [5.486, 10.502, 24.474], [1.948, 4.886, 19.064], [3.708, 6.154, 18.686], [5.39, 1.101, 20.643], [9.034, 6.237, 20.425], [1.981, 7.692, 24.426], [8.932, 3.242, 20.744], [1.983, 9.063, 22.953], [7.236, 6.399, 24.051], [3.729, 7.651, 22.468], [5.539, 6.315, 20.476], [0.234, 1.15, 24.049], [0.234, 10.177, 22.661], [0.317, 2.268, 20.343], [5.438, 3.62, 20.787], [0.278, 8.924, 18.665], [0.347, 3.624, 18.941], [0.23, 2.4, 22.465], [2.301, 6.443, 16.233], [0.375, 6.222, 18.556], [7.09, 2.332, 20.354], [7.388, 7.399, 20.46], [8.984, 10.502, 24.475], [3.727, 2.4, 22.465], [5.436, 4.863, 19.042], [0.236, 4.928, 22.662], [1.985, 10.501, 24.475], [10.068, 0.928, 19.114], [5.481, 2.444, 24.42], [2.052, 3.58, 20.803], [3.743, 7.466, 20.365], [1.987, 5.251, 24.476], [3.734, 1.15, 24.05], [8.981, 2.444, 24.42], [3.734, 4.927, 22.661], [5.482, 7.693, 24.423], [8.984, 3.814, 22.949], [3.936, 8.772, 18.76], [7.235, 1.15, 24.048], [3.733, 10.176, 22.661], [7.46, 0.657, 19.36], [3.911, 0.858, 18.566], [5.483, 9.064, 22.95], [3.696, 2.16, 20.324], [7.229, 2.403, 22.464], [5.485, 8.851, 20.843], [5.468, 0.196, 15.567], [8.985, 5.252, 24.475], [8.068, 8.004, 13.459], [7.235, 4.929, 22.659], [3.756, 3.54, 18.824], [8.47, 1.436, 16.654], [5.427, 2.22, 16.249], [3.913, 7.386, 16.641], [3.087, 5.898, 13.272], [3.571, 1.029, 15.208], [10.224, 8.299, 13.617], [9.212, 1.698, 12.616], [4.159, 9.151, 15.395], [0.411, 7.544, 16.78], [7.828, 5.41, 14.552], [6.601, 3.896, 15.741], [2.033, 8.357, 13.948], [1.972, 6.331, 20.541], [1.264, 1.207, 14.083], [9.027, 4.738, 18.836], [6.252, 10.252, 17.249], [8.856, 10.458, 17.726], [7.464, 6.07, 12.488], [0.073, 9.368, 15.464], [7.334, 2.821, 14.043], [7.226, 6.181, 18.499], [3.112, 2.509, 16.622], [1.721, 0.85, 17.053], [2.821, 1.592, 11.995]]}, "run_times": ["melt and quench of 2 cells with the learned potential PET-MAD, 64 runs (168 atoms): 2,762 to 5,632 s each on 4 vCPUs (AMD EPYC, Intel Xeon).", "r²SCAN relaxation, 128 runs (168 atoms): 359 to 2,607 s each on 16 vCPUs (AMD EPYC, Intel Xeon).", "HSE06 single point, 4 runs (168 atoms): 468 to 1,078 s each on 16 vCPUs (AMD EPYC, Intel Xeon)."]}